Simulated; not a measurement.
{"formula": "Pt2PdSn", "space_group": "I-4m2", "property": "band gap", "method": {"name": "HSE06, without phonons or spin–orbit coupling", "program": "dft", "known_error": "In our tests HSE06 closed several narrow gaps, of up to 0.3 eV, and an optical one of 0.75 eV. A zero can also be false where the real crystal has a lower symmetry."}, "values": {"band_gap_eV": 0.0, "band_gap_with_spin_orbit_eV": null}, "structure": {"cell": {"a": 4.097, "c": 7.75}, "sites": [["Pt", "2a", 0, 0, 0], ["Pt", "2c", 0, 0.5, 0.25], ["Pd", "2b", 0, 0, 0.5], ["Sn", "2d", 0, 0.5, 0.75]], "relaxed_in": "r²SCAN", "starting_structure": "a calculated one from the Alexandria database"}, "ground_state": {"method": "r²SCAN", "program": "dft", "energy_above_hull_meV_per_atom": 86, "band_gap_eV": 0.0, "band_gap_with_spin_orbit_eV": 0.0, "magnetic_order": "none"}, "notes_on_the_results": {"notes": ["HSE06 with spin–orbit coupling wasn't run, since so plain a metal would have no gap with it either.", "The remaining notes are on the crystal's structure and ground state.", "The crystal lies 86 meV per atom above another structure of this formula, one from OQMD in space group P4/mmm."]}, "run_times": {"this_property": ["HSE06 single point with band energies (4 atoms, 245 k-points, bands at 9 k-points): 22 s on 16 vCPUs (Intel Xeon)."]}}